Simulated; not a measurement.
{"formula": "Y3Fe5O12", "space_group": "Ia-3d", "property": "relaxed structure and ground state", "method": {"name": "BEEF-vdW", "program": "VASP 6.6.1", "in_general": "The crystal is relaxed with density functional theory in VASP, a plane-wave PAW code, using BEEF-vdW, a nonlocal van der Waals functional that was trained on molecules, solids and surfaces, with spin. DFT starts from a learned potential's guess (PET-MAD or PET-OMat) where that lies near the starting structure, and from the starting structure too where the guess goes far. A few collinear magnetic orders are tried wherever a moment survives, and the relaxation keeps the starting symmetry unless such an order lowers it. All this is at 0 K, for perfectly ordered crystals, without zero-point energy, spin–orbit coupling or a Hubbard U. VASP gives the energies, forces and stresses, and our own optimiser moves the atoms and the cell, with the stress corrected for the finite cutoff."}, "values": {"volume_Å3_per_atom": 12.16, "density_g_per_cm3": 5.04, "formation_energy_eV_per_atom": -2.237, "band_gap_eV": 0.92, "least_direct_gap_eV": 0.93, "magnetic_order": "ferrimagnetic", "net_spin_moment_μB_per_formula_unit": 5.0, "largest_atomic_spin_moment_μB": 3.65}, "structure": {"cell": {"a": 12.483}, "sites": [["Y", "24c", 0.125, 0, 0.25], ["Fe", "16a", 0, 0, 0], ["Fe", "24d", 0.375, 0, 0.25], ["O", "96h", 0.0269, 0.0566, 0.6509]], "relaxed_in": "BEEF-vdW", "starting_structure": "a measured one from the Crystallography Open Database", "before_relaxation": {"space_group": "Ia-3d", "cell": {"a": 12.375}, "sites": [["Y", "24c", 0.125, 0, 0.25], ["Fe", "16a", 0, 0, 0], ["Fe", "24d", 0.375, 0, 0.25], ["O", "96h", 0.0269, 0.057, 0.6501]]}}, "measured": ["Measured at an unlisted temperature: a = 12.375 Å (Nakatsuka et al., Acta Crystallographica B, 1995; COD 2101364). The relaxed volume is 2.6% larger. In the measured cell, the relaxed fractional coordinates put every atom within 0.02 Å of its measured place."], "notes_on_the_results": {"notes": ["Relaxed Y₃Fe₅O₁₂: space group Ia-3d, 80 atoms in the primitive cell, 12.16 Å³ per atom, 5.04 g/cm³", "Neighbours: Y has 8 O (4 at 2.37 and 4 at 2.46 Å). Fe1 has 6 O at 2.04 Å [FeO₆ octahedron, angles 84 to 96°]. Fe2 has 4 O at 1.88 Å [FeO₄ tetrahedron, angles 99 to 115°]. O has 2 Fe at 1.88 and 2.04 Å (126° apart) and 2 Y at 2.37 and 2.46 Å. The shortest Y–Fe distance is 3.12 Å, Fe–Fe 3.49 Å and Y–Y 3.82 Å.", "Formation energy: −2.237 eV per atom, from hcp Y (space group P6_3/mmc), ferromagnetic bcc Fe (space group Im-3m) and O₂ molecules.", "Magnetism: undecided, since a doubled cell would be over our limit of 80 atoms, and so no order that alternates from cell to cell was tried. The results here are for the lowest order that was found without doubling the cell, which is ferrimagnetic, with a net moment of 5.00 μB per formula unit (μ₀M = 0.240 T). Spins are opposed in all of the Fe1–Fe2 pairs at 3.49 Å and in none of the Fe2–Fe2 pairs at 3.82 Å. The moments within atomic spheres, whose radii are about 0.4 of each atom's shortest bond and so grow with it, are Fe1 −3.65, Fe2 3.41, O 0.09 μB.", "This is the lowest state found from four collinear starts. On the structure relaxed from parallel spins, rougher runs with fewer k-points give the states these energies in meV per Fe, by the share of Fe1–Fe2 pairs that are opposed: this order (all at 3.51 Å), −333; half at 3.51 Å, −192; parallel, 0; no moments, +1191. With each relaxed and with the full k-points, this state lies 352 meV per Fe below parallel spins. In the list, the state at +1191 is a metal.", "Band gap (BEEF-vdW): 0.92 eV, from the top of the valence bands at Γ in the majority spin to the bottom of the conduction bands at Γ in the other. The least direct gap within one spin is 0.93 eV, at Γ."]}, "run_times": {"this_calculation": ["The learned potential PET-OMat, first guess at the structure, which DFT may not use (80 atoms): 10 s on 4 vCPUs (Intel Xeon).", "VASP, BEEF-vdW single point, 9 runs (80 atoms): from 12 min (2×2×2 k-mesh, light settings) to 91 min (32 k-points, spin-polarised) on 32 vCPUs, summing to 5.0 h.", "The learned potential PET-OMat, finite-difference Hessian to precondition DFT's relaxation, 2 runs (80 atoms): 10 to 11 s each on 4 vCPUs.", "VASP, BEEF-vdW relaxation, 2 runs (80 atoms, 3×3×3 k-mesh, spin-polarised, 3 steps): 1.9 to 2.4 h each on 32 vCPUs (AMD EPYC).", "VASP, BEEF-vdW single point with band energies (80 atoms, 3×3×3 k-mesh, bands at 24 k-points, spin-polarised): 3.6 h on 32 vCPUs (Intel Xeon).", "Together these used 413 vCPU-hours."]}}